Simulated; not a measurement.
{"formula": "Ho4Rh7Ge6", "space_group": "Im-3m", "property": "electric field gradients and quadrupole couplings", "method": {"name": "r²SCAN", "program": "our DFT code", "known_error": "In our tests on 74 crystals, 83 quadrupole couplings of various elements lay typically 10% from the measured ones, and within 25% four times in five, though small ones can be far off."}, "notes": ["The gradients are for atoms at rest. Vzz is the tensor's principal value of largest size. A coupling is the size of eQVzz/h, for the isotope's tabulated quadrupole moment Q (Stone, IAEA, INDC(NDS)-0833, 2021). A site's number counts its element's sites in the structure's order.", "In our tests on five metals of lanthanides with 4f in the core, each relaxed in both codes, our DFT code's and VASP's gradients at atoms other than the lanthanide and Pt differed by up to a quarter, and small ones and their asymmetries by more.", "Any hyperfine field from the 4f moments of Ho is left out.", "The remaining notes are on the crystal's structure and ground state.", "Ho is calculated as trivalent, with its 4f electrons held in the core, so their moment and levels are left out. Its PAW file is pslibrary's, regenerated with an added f projector that was set by agreement with VASP."], "caution": "Some of these results are doubtful; see the notes after them.", "structure": {"cell": {"a": 8.318}, "sites": [["Ho", "8c", 0.25, 0.25, 0.25], ["Rh", "2a", 0, 0, 0], ["Rh", "12d", 0.25, 0, 0.5], ["Ge", "12e", 0.3217, 0, 0]], "relaxed_in": "r²SCAN", "starting_structure": "a calculated one from the Open Quantum Materials Database"}, "values": {"sites": {"Ho": {"Vzz_1e21_V_per_m2": null}, "Rh1": {"Vzz_1e21_V_per_m2": 0.0}, "Rh2": {"Vzz_1e21_V_per_m2": 0.54, "asymmetry": 0.0}, "Ge": {"Vzz_1e21_V_per_m2": 3.45, "asymmetry": 0.0, "Vzz_axis": "along ⟨100⟩ (towards a neighbouring Rh)", "isotope": "73Ge", "quadrupole_coupling_size_MHz": 16.4, "highest_NQR_line_MHz": 2.73}}}, "ground_state": {"method": "r²SCAN", "program": "our DFT code", "energy_above_hull_meV_per_atom": 0, "magnetic_order_without_4f_moments": "none"}, "notes_on_the_results": {"notes": ["In 10²¹ V/m², Vzz comes out as +25.7 (asymmetry 0.00) at Ho. That isn't given as a value, since the 4f electrons are frozen as a round shell, which leaves out their own gradient.", "Among the atoms of Ge, Vzz lies along 3 different directions.", "By Löwdin's projections, Ge's p orbital along the axis of Vzz holds 0.94 electrons, and the two across it 1.01 each on average. These counts move charge from anions to cations, so they compare only between sites with like neighbours, and to about 0.03 electron. In our tests an imbalance of under 0.2 electron followed the gradient poorly.", "At Rh2, a coarser mesh of k-points may change the gradient by up to a quarter, or by 0.04 × 10²¹ V/m² where it is small."]}, "run_times": {"this_property": ["Our DFT code, r²SCAN single point with electric field gradients (17 atoms, 9×9×9 k-mesh): 11 s on 16 vCPUs (AMD EPYC).", "Our DFT code, r²SCAN single point with electric field gradients (17 atoms, 7×7×7 k-mesh): 16 s on 4 vCPUs (AMD EPYC).", "Our DFT code, r²SCAN single point (17 atoms, 7×7×7 k-mesh): 28 s on 4 vCPUs (AMD EPYC).", "Together these used 5.9 vCPU-minutes."]}}